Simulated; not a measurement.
{"formula": "HgS", "space_group": "F-43m", "property": "surface energy and work function", "of": {"face": "(1 0 0)", "termination": "half a plane of Hg, with S at 1.47 Å beneath it as cut"}, "method": {"name": "r²SCAN+rVV10 on a slab", "program": "dft", "known_error": "In our r²SCAN tests, work functions were 0.2 eV too low on average and up to 0.7 (37 faces of 16 crystals), and five elements' mean surface energies within 21% of measurement; compounds' are untested."}, "notes": ["The surface stress is rough: in our test on one face of a metal, it went from 0.8 to 1.9 N/m with the mesh and the thickness.", "The cut leaves half of one plane on each side, and a face that ends in a whole plane can have very different values.", "The cut breaks 11.5 Hg–S (2.55 Å) bonds per nm², for the two new faces together.", "The slab is bare and stoichiometric. A learned potential (PET-OMat) chose its cut and starting positions, from which r²SCAN+rVV10 relaxed it. A reconstruction may have been missed, and no other thickness was tried.", "The values leave out spin–orbit coupling.", "The remaining notes are on the crystal's structure and ground state.", "A real form can lie above another if it is made at high pressure or temperature. DFT can also misrank two forms, as r²SCAN puts rutile above anatase, and hcp Co above bcc."], "caution": "Some of these results are doubtful; see the notes after them.", "values": {"surface_energy_J_per_m2": 0.31, "work_function_eV": null, "tensile_surface_stress_averaged_over_directions_N_per_m": 0.2, "outer_atoms_move_out_from_slab_middle_A": {"Hg": -1.21}}, "structure": {"cell": {"a": 5.895}, "sites": [["Hg", "4a", 0, 0, 0], ["S", "4c", 0.25, 0.25, 0.25]], "relaxed_in": "r²SCAN+rVV10", "starting_structure": "a measured one from the Crystallography Open Database", "slab": {"atoms": 20, "thickness_A": 14.7, "surface_cell": {"a": 5.89, "b": 5.89, "gamma": 90.0}}}, "ground_state": {"method": "r²SCAN+rVV10", "program": "dft", "energy_above_hull_meV_per_atom": 42, "magnetic_order": "none"}, "notes_on_the_results": {"notes": ["The crystal has next to no gap, but the slab has one of 0.84 eV, and its Fermi level is taken at the middle of that. So its levels are unreliable, and aren't given as values.", "Relaxing moves Hg atoms by up to 1.2 Å, so the values are of a face that has rearranged, and may no longer end as it was cut.", "The atoms of so soft a crystal can stay where the learned potential left them, with forces under the limit, so the outer atoms' moves are unsure.", "The remaining notes are on the crystal's structure and ground state.", "The crystal lies 42 meV per atom above another structure of this formula, a measured one (COD 9012082) in space group P3_221.", "The ground state's bands, in r²SCAN+rVV10, touch or overlap only slightly, and that functional can close a real gap."]}, "run_times": {"this_property": ["The learned potential PET-OMat, first guess at the structure, which DFT may not use (2 atoms): 9 s on 4 vCPUs (AMD EPYC).", "The learned potential PET-OMat, screening and relaxations of candidate slabs, 3 runs (at most 112 atoms): from 39 s (1 face) to 3.0 min (7 faces) on 16 vCPUs (AMD EPYC), summing to 5.6 min.", "r²SCAN+rVV10 relaxation in a fixed cell, 5 runs (cell with vacuum): from 34 s (16 atoms, 63 k-points, 7 steps) to 4.8 min (52 atoms, 20 k-points, 11 steps) on 16 vCPUs (AMD EPYC), summing to 9.2 min.", "r²SCAN+rVV10 single point, 8 runs: from 14 s (2 atoms, 4,212 k-points) to 3.2 min (52 atoms, 42 k-points, cell with vacuum) on 16 vCPUs (AMD EPYC), summing to 7.4 min.", "r²SCAN+rVV10 single point, 2 runs: 36 s (2 atoms, 4,160 k-points) and 37 s (4 atoms, 2,200 k-points) on 4 vCPUs (AMD EPYC).", "r²SCAN+rVV10 single point with band energies, 3 runs (cell with vacuum): from 44 s (20 atoms, 100 k-points, bands at 28 k-points) to 1.9 min (32 atoms, 65 k-points, bands at 21 k-points) on 16 vCPUs (AMD EPYC), summing to 4.3 min.", "Together these used 7.2 vCPU-hours.", "These runs were for 5 cuts of its faces together."]}}